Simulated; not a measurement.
{"formula": "BiSe2", "space_group": "C2/m", "property": "point defect", "of": {"defect": "P on Se's site", "site": ["Se", "4i", 0.4181, 0, 0.0426]}, "method": {"name": "r²SCAN+rVV10 supercell at one k-point, searched from several starting structures in PBEsol, corrected for its size, and set against HSE06's band edges", "program": "VASP 6.6.1, with our DFT code for the band edges and the permittivity, and pydefect 0.10.1 for the correction", "known_error": "Twenty-four acceptors' levels were 0.26 eV from measured ones on average, and mostly too deep; formation energies were 0.5 eV off for Schottky and Frenkel pairs, nearly all in halides, and a like calculation of neutral oxygen vacancies was 0.8 eV off."}, "notes": ["Charges from +3 to −1 were calculated, in a supercell of 48 atoms whose images lie 10.9 Å apart. There, at one mean-value k-point, away from Γ, VASP relaxed 17 defect structures with PBEsol, and then, with r²SCAN+rVV10, the best at each charge that the defect held. A relaxation stops, often at its first step in the second functional, once it is predicted to gain under 4 meV more in the first or 8 meV in the second, and that gain is counted. One that runs out of steps may have up to 50 meV left. The size correction (after Kumagai and Oba) uses a static permittivity of 16 to 101 by axis, from our DFT code's perturbation theory with r²SCAN. That functional gives this crystal a direct gap of only 0.54 eV, so the permittivity is a rough one, from a coarse k-mesh that avoids the points of high symmetry. Of two sites it is on the one that is lowest at a charge of −1, by 0.56 eV in PBEsol. Its other charges were started only there, and on another site its levels may differ.", "Only the nearest neighbours are listed, so longer bonds may be left out.", "The remaining notes are on the crystal's structure and ground state.", "A crystal with this formula and space group has been made, but this one began from another, predicted structure, and needn't have the same arrangement of atoms.", "The ground state's two gaps alone don't show whether spin–orbit coupling has inverted the bands.", "Without spin–orbit coupling, the gap in r²SCAN+rVV10 of a compound of Pb, Bi or Po can be far wider than the real one, as it is in PbTe and Bi₂Te₃.", "With spin–orbit coupling a gap in r²SCAN+rVV10 is usually too narrow, unless the bands are inverted, so it needn't be nearer the real one than the gap without."], "caution": "Some of these results are doubtful; see the notes after them.", "structure": {"cell": {"a": 10.944, "b": 4.174, "c": 9.276, "beta": 127.7}, "sites": [["Bi", "4i", 0.0419, 0, 0.3251], ["Se", "4i", 0.3126, 0, 0.3795], ["Se", "4i", 0.4181, 0, 0.0426]], "relaxed_in": "r²SCAN+rVV10", "starting_structure": "a calculated one from the Alexandria database"}, "values": {"host_band_gap_eV": 0.79, "stable_charges": [3, -1], "further_charges_may_be_stable": true, "transition_levels": [{"charges": "+3/-1", "above_valence_band_eV": 0.47, "below_conduction_band_eV": 0.32}], "formation_energy_with_fermi_level_at_valence_band_top_eV": {"+3": 0.0, "+1": 1.3, "-1": 1.89}, "formation_energy_with_fermi_level_in_mid_gap_eV": 1.18, "growth_for_these_energies": {"favours_the_defect": "most", "chemical_potentials_from_elements_at_0_K_eV": {"P": -0.42, "Se": 0.0}, "in_equilibrium_with": ["the phases into which the crystal would decompose, in its place", "elemental Se", "solid Bi₂Se₃ from the Materials Project", "solid Bi₄(P₂Se₆)₃ from the Materials Project"]}}, "ground_state": {"method": "r²SCAN+rVV10", "program": "our DFT code", "energy_above_hull_meV_per_atom": 41, "magnetic_order": "none"}, "notes_on_the_results": {"notes": ["Aligned by the mean electrostatic potential, HSE06's valence-band top lies 0.18 eV below r²SCAN+rVV10's, and its conduction-band bottom 0.11 eV above r²SCAN+rVV10's, whose gap is 0.50 eV with the supercell's settings. These values leave out spin–orbit coupling, which narrows the ground state's gap by 0.36 eV. Unless it is said below, a deep level stays put while those edges move, so its depth changes by that edge's shift.", "The level (+3/−1) is where those two charges cross, but the charge +2 may be stable between them, since not every starting structure settled in the search for a distortion that traps its electron. Whatever that state's energy, the charges +3 and +1 cross 0.65 eV above the valence-band top and 0.14 eV below the conduction-band bottom. The charge of +3 may not be stable at all, since the state at a charge of 0 may lie lower. The charge of −1 may not be stable at all, since the state at a charge of +2 may lie lower.", "At a charge of −1, it has 1 Se at 2.28 Å and 2 Bi at 2.74 Å, where Se had 1 Se at 2.36 Å. At a charge of +3, it has 3 Se at 2.24 to 2.37 Å, where Se had 1 Se at 2.36 Å, and lies 1.3 Å off the site.", "At a charge of +1 it or the atoms near it can rearrange, but the best such structure that was found misses being stable by 0.35 eV where it comes nearest: it has 2 Se at 2.27 to 2.30 Å, where Se had 1 Se at 2.36 Å, and lies 0.5 Å off the site, and one Se atom has moved 1.3 Å towards the defect's site.", "These energies put the crystal 41 meV per atom above its competing phases of other formulas, so it is taken as level with them, which narrows the chemical potentials' range or fixes them.", "Not every starting structure settled in the search for a distortion that traps an electron at a charge of +3, so a lower state at a charge of +2 may have been missed.", "These further numbers aren't settled. States at a charge of +2 and 0 aren't counted, since a carrier might trap itself more deeply. If they are counted, then by r²SCAN+rVV10's own states, at +3, +2, +1, 0 and −1, the metastable (0/−1) lies 0.10 eV above the valence-band top, (+3/−1) lies 0.32 eV below the conduction-band bottom and (+3/+2) lies 0.08 eV inside the conduction band. A carrier in a wide orbital is counted from its band edge there, and moves with it from r²SCAN to HSE06. The energy of so spread a hole depends on the cell. At its one k-point, the perfect crystal's highest filled level lies 0.15 eV below the valence-band top.", "The remaining notes are on the crystal's structure and ground state.", "Another structure of this formula, one from the Materials Project in space group C2/m too but with its atoms arranged differently, lies 26 meV per atom below the crystal."]}, "run_times": {"this_property": ["Our DFT code, r²SCAN single point, 2 runs (6 atoms): 7 s (72 k-points) and 15 s (240 k-points) on 4 vCPUs (AMD EPYC).", "Our DFT code, r²SCAN single point with band energies (6 atoms, 160 k-points, bands at 226 k-points): 12 s on 16 vCPUs (AMD EPYC).", "Our DFT code, r²SCAN single point with band energies, 2 runs (6 atoms, 160 k-points): 14 s (bands at 60 k-points) and 18 s (bands at 101 k-points) on 4 vCPUs (AMD EPYC).", "Our DFT code, HSE06 single point with band energies (6 atoms, 108 k-points, bands at 9 k-points): 2.4 min on 16 vCPUs (Intel Xeon).", "Our DFT code, r²SCAN single point with band energies (6 atoms, 135 k-points, bands at 4 k-points): 14 s on 4 vCPUs (Intel Xeon).", "Our DFT code, r²SCAN DFPT permittivity and Born charges with their ground state (6 atoms, 60 k-points): 2.0 min on 16 vCPUs (Intel Xeon).", "Our DFT code, r²SCAN DFPT Γ-point phonons with their ground state (6 atoms, 60 k-points): 3.4 min on 16 vCPUs (Intel Xeon).", "pydefect, finite-size charge corrections, 18 runs: 2 to 4 s each on 4 vCPUs (Intel Xeon), summing to 50 s.", "Its runs, timed or not, include those on the perfect crystal, and any on an element, but not those behind its hull of competing phases."]}}